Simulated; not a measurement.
{"formula": "CaSb2O6", "space_group": "P-31m", "property": "point defect", "of": {"defect": "W on Sb's site"}, "method": {"name": "HSE06 supercell at one k-point, with the atoms held where r²SCAN left them after a search in PBEsol, and corrected for its size", "program": "VASP 6.6.1, with our DFT code for the band gap and the permittivities, and pydefect 0.10.1 for the correction"}, "notes": ["Charges from +1 to −1 were calculated, in a supercell of 72 atoms whose images lie 10.1 Å apart. There, at one mean-value k-point, away from Γ, VASP relaxed eleven defect structures with PBEsol, and then, with r²SCAN, the best at each charge that the defect held. A relaxation stops, often at its first step in the second functional, once it is predicted to gain under 4 meV more in the first or 8 meV in the second, and that gain is counted. One that runs out of steps may have up to 50 meV left. The size correction (after Kumagai and Oba) uses a static permittivity of 7.1 to 9.8 by axis.", "Where W has a partly filled d or f shell, its levels are less sure, since its structures and spins come from semilocal functionals, and a hybrid too can misplace such a shell.", "Only the nearest neighbours are listed, so longer bonds may be left out.", "The remaining notes are on the crystal's structure and ground state.", "The gap in r²SCAN is typically 20 to 30% too narrow, by our tests."], "caution": "Some of these results are doubtful; see the notes after them.", "structure": {"cell": {"a": 5.257, "c": 5.032}, "sites": [["Ca", "1a", 0, 0, 0], ["Sb", "2d", "1/3", "2/3", 0.5], ["O", "6k", 0.3682, 0, 0.2832]], "relaxed_in": "r²SCAN", "starting_structure": "a measured one from the Crystallography Open Database"}, "values": {"host_band_gap_eV": 4.78, "stable_charges": [1, 0], "transition_levels": [{"charges": "+1/0", "above_valence_band_eV": 3.53, "below_conduction_band_eV": 1.25}]}, "ground_state": {"method": "r²SCAN", "program": "our DFT code", "energy_above_hull_meV_per_atom": 0, "magnetic_order": "none"}, "notes_on_the_results": {"notes": ["VASP then ran HSE06 on three of the defect's structures and on the perfect cell, with the atoms held. Those are the states that were stable in r²SCAN or might become so, with any other spin that lay lowest in PBEsol but that neither of the two could hold, and the hybrid hasn't tested any other charge. The valence-band top is the perfect cell's highest level, moved by r²SCAN's step from its k-point to the true top, and the gap of 4.8 eV is HSE06's by our DFT code. These values leave out spin–orbit coupling, which hardly changes the ground state's gap.", "As the Fermi level rises through the gap, the defect's charge goes from +1 to 0. (+1/0) lies 3.53 eV above the valence-band top and 1.25 eV below the conduction-band bottom. No negative state was found to be stable in the gap (though the crossing (0/−1) lies only 0.28 eV inside the conduction band).", "Counting from the valence-band top, the study from r²SCAN's energies, in the same gap, has (+1/0) at 3.73 eV.", "At a charge of +1, it has 6 O at 1.93 Å, where Sb had 6 O at 1.99 Å. At a charge of 0, with one unpaired electron and 85% of the atoms' spin on one W, it has 6 O at 1.97 Å, where Sb had 6 O at 1.99 Å.", "HSE06 often makes so wide a gap too narrow, by a few tenths of an eV or, in the widest, by over 2 eV, so levels may lie further from one edge or both than is given, and one just inside the true gap may be missed."], "on_the_method": {"known_error": "Twenty donors' levels were 0.13 eV from measured ones on average, but the eight deeper than 0.1 eV were 0.3 off and the worst 1.2."}}, "run_times": {"this_property": ["Our DFT code, r²SCAN single point (9 atoms, 96 k-points): 4 s on 4 vCPUs (AMD EPYC).", "Our DFT code, HSE06 single point with band energies (9 atoms, 4×4×4 k-mesh, bands at 2 k-points): 21 s on 16 vCPUs (AMD EPYC).", "Our DFT code, r²SCAN single point with band energies (9 atoms, 150 k-points, bands at 4 k-points): 7 s on 4 vCPUs (AMD EPYC).", "Our DFT code, r²SCAN DFPT Γ-point phonons, permittivity and Born charges with their ground state (9 atoms, 96 k-points, further k-points of its own for the field's response): 13 s on 16 vCPUs (AMD EPYC).", "pydefect, finite-size charge corrections, 13 runs: 2 to 4 s each on 4 vCPUs (AMD EPYC), summing to 31 s.", "Its runs, timed or not, include those on the perfect crystal, and the semilocal search for the defect's structures."]}}